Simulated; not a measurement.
{"formula": "ScPdB4", "space_group": "Pbam", "property": "Bader charges", "method": {"name": "r²SCAN, with Bader's analysis of the density", "program": "our DFT code", "known_error": "In our tests on over 100 crystals, our DFT code's and VASP's mean charges of an element differed by 0.01 e in the median, and by about 0.3 e at most, in perchlorates, where our DFT code's match a calculation with all the electrons."}, "notes": ["Sites are numbered by element in the order of the structure's list, and are given only where an element's atoms differ by 0.05 e or more.", "A Bader charge is not an oxidation state: in a salt it's usually smaller, and in an alloy it also counts how the atoms share the space.", "Our own script averages the atoms' charges, and gives any maximum of the density on a bond between two like atoms of a non-metal or metalloid to those atoms.", "Electrons between the atoms, as in an electride, count as an atom's unless the density has a maximum there."], "structure": {"cell": {"a": 5.876, "b": 11.4, "c": 3.488}, "sites": [["Sc", "4g", 0.1276, 0.1489, 0], ["Pd", "4g", 0.139, 0.4047, 0], ["B", "4h", 0.0254, 0.6948, 0.5], ["B", "4h", 0.1191, 0.5505, 0.5], ["B", "4h", 0.132, 0.969, 0.5], ["B", "4h", 0.2019, 0.8131, 0.5]], "relaxed_in": "r²SCAN", "starting_structure": "a calculated one from the Alexandria database"}, "values": {"mean_charges_e": {"Sc": 1.72, "Pd": -0.15, "B": -0.39}, "charges_of_unlike_sites_e": {"B1": -0.37, "B2": -0.47, "B3": -0.34, "B4": -0.39}, "mean_basin_volumes_Å3": {"Sc": 9.8, "Pd": 14.0, "B": 8.7}}, "ground_state": {"method": "r²SCAN", "program": "our DFT code", "energy_above_hull_meV_per_atom": 83, "magnetic_order": "none"}, "run_times": {"this_property": ["Our DFT code, r²SCAN single point with Bader charges (24 atoms, 360 k-points): 15 s on 16 vCPUs (AMD EPYC)."]}}